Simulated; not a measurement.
{"formula": "NbCoRu", "space_group": "C2/m", "property": "plasma frequency and Fermi velocity", "method": {"name": "r²SCAN", "program": "The DFT code and BoltzTraP2 26.3.1", "known_error": "In our tests on 28 metals, its plasma frequencies missed the measured ones by 13% in the median and were mostly too high, most of all in the magnets Fe and FeSn, at 1.7 and 2.6 times the measured."}, "notes": ["BoltzTraP2 interpolated the bands from 14762 irreducible k-points. The sums over the Fermi surface are at 300 K, without spin–orbit coupling, averaged over magnetic domains. The plasma frequency is Drude's, unscreened. All electrons are taken to have one mean free path λ, which isn't calculated. Correlations that make electrons heavier are left out.", "These are the figures of the magnetic order that is given, and can change much with that order.", "The remaining notes are on the crystal's structure and ground state.", "r²SCAN puts the magnetic metals Cr, Fe and Co too low in energy beside many of their compounds, so one that has been made can seem unstable, most of all where that element is among its competing phases.", "r²SCAN can give a metal moments that are too large, or that the real one lacks, and can choose the wrong order."], "caution": "The crystal's structure or ground state is in some doubt; see the notes after the results.", "structure": {"cell": {"a": 8.158, "b": 3.897, "c": 5.452, "beta": 103.82}, "sites": [["Nb", "4i", 0.3485, 0, 0.1986], ["Co", "4i", 0.3252, 0, 0.6684], ["Ru", "2a", 0, 0, 0], ["Ru", "2c", 0, 0, 0.5]], "relaxed_in": "r²SCAN", "starting_structure": "a calculated one from the Alexandria database"}, "values": {"plasma_frequency_eV": 3.23, "rms_fermi_velocity_1e5_m_per_s": 2.87, "resistivity_times_mean_free_path_1e-16_ohm_m2": 14.8, "lowest_plasma_frequency_eV": 2.93, "highest_plasma_frequency_eV": 3.66, "resistivity_times_mean_free_path_along_best_axis_1e-16_ohm_m2": 11.6, "resistivity_times_mean_free_path_along_worst_axis_1e-16_ohm_m2": 17.9}, "ground_state": {"method": "r²SCAN", "program": "dft", "energy_above_hull_meV_per_atom": 104, "magnetic_order": "antiferromagnetic"}, "notes_on_the_results": {"notes": ["The plasma frequency is 3.66 eV along b, 3.07 at 23° from [101] and 2.93 along [10−1], with a root mean square of 3.23. On their own k-mesh, these sums have 0.68 states per eV and atom at the Fermi level.", "The resistivity times λ is 11.6 × 10⁻¹⁶ Ω m² along b, 16.4 at 26° from [101] and 17.9 at 3° from [10−1], with a harmonic mean of 14.8.", "The remaining notes are on the crystal's structure and ground state.", "Another structure of this formula, one from OQMD in space group P6_3/mmc, lies 68 meV per atom below the crystal.", "In its magnetic order, a distortion strains the crystal by up to 0.4% and shifts atoms by up to 0.02 Å, which is averaged out in the structure that is given."]}, "run_times": {"this_property": ["r²SCAN single point with band energies, 55 runs (12 atoms, 648 k-points, spin-polarised): from 66 s (bands at 462 k-points) to 3.1 min (bands at 461 k-points) on 16 vCPUs, summing to 2.0 h.", "BoltzTraP2, band interpolation and Boltzmann transport, 3 runs (12 atoms): from 4 s (16 bands, 232 irreducible k-points) to 19 s (18 bands, 1,802 irreducible k-points) on 4 vCPUs (AMD EPYC), summing to 30 s.", "BoltzTraP2, band interpolation and Boltzmann transport, 2 runs (12 atoms, 18 bands): 62 s (5,177 irreducible k-points) and 7.7 min (14,762 irreducible k-points) on 32 vCPUs (AMD EPYC).", "Together these used 36 vCPU-hours."]}}